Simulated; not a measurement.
{"what": "The passage of one F atom through graphene with a divacancy rebuilt as three pentagons and three heptagons.", "series": ["Non-metal atoms through graphene with a divacancy rebuilt as three pentagons and three heptagons (the atom changes)", "F atoms through openings in graphene (the opening changes)"], "method": "Plane-wave PAW DFT in VASP 6.6.1, with Gaussian smearing of 0.05 eV, and a correction of the energy for the cell's dipole. Structures, and every value that names no other method, are from r²SCAN+rVV10 on a shifted 2×2 k-mesh, at its own lattice constant. Structures, paths and vibrations are on quicker settings (450 eV, coarser grids and softer datasets), and the values under energies are single points at 500 eV. At each minimum and top the next lower total moment was tried too. So was the next higher, if the free guest and the empty sheet have that much, if moments were opposed, or if the gap for turning a spin was under 1.2 eV. Where a low-lying state had two or more unpaired electrons on separate atoms, one start with those opposed was tried as well. The values of HSE06+D3(BJ), rev-vdW-DF2, RPBE+D3(0) are single points at those structures, from r²SCAN+rVV10's lowest spin state and any of another total within 0.4 eV, and not their own minima or saddles. D3 is added by the library dftd3, with no three-body term. Each value under energies includes the change that r²SCAN+rVV10 gave on a shifted 4×4 k-mesh. The periodic cell is neutral, with one guest, and the sheet free-standing, with no substrate or field. Spin is collinear, with no spin–orbit coupling. Energies are static, with no zero-point or thermal terms, except where they say so.", "search": "The learned potential PET-MAD-S 1.6 proposed the structures: it dropped the atom on up to ten spots of each face (or of one, where they're alike) and put it at 16 random places in the sheet, all within 2.3 Å of the defect's middle, and relaxed 3 ways through, of which 1 had its minima relaxed in DFT. The minima and tops given here were then relaxed in r²SCAN+rVV10, with every atom free and the cell fixed, by our own optimiser. A hop's images were roughly relaxed across it, each with a spring to its proposed place, and its saddle was then converged with no spring. A saddle's order was tested only in the guest's own vibrations. The atom was also dropped into the widest channel in r²SCAN+rVV10 itself, and straight over the potential's best landing if that lay within the sheet and no other drop had reached it. The potential disfavours an unbonded atom, so DFT also tried it in the widest straight channel, which promised no lower way. The path is the lowest over all those hops, which may be joined through copies by symmetry. Hops that looked far lower than the highest weren't climbed. No path was tried on which the atom stays behind in place of one of the sheet's, or carries one away, so a lower route may exist.", "lab_check": "This kind missed its only measured barrier: r²SCAN+rVV10 gives 4.2 eV for H through flat graphene, four times the 1.0 eV that one lab infers for it (Sun et al., arXiv:1912.09220), perhaps of another process. H's binding to graphene is within 3% of a value inferred from its lifetime on graphite, and Si's bond in graphene's vacancy within 4% of its imaged length. Six of seven observed sites or moments are right. The exception is H on h-BN, which is seen on B in a thin film, and here rests unbonded. Nothing is checked for the chalcogenides, or for a barrier at a defect.", "known_errors": "The search can miss a lower path or minimum. Two random cases that were searched again, harder and from another seed, gave the same within 1 meV, which is too few to say how often. The cell's size is still untested for atoms. The other functionals are at the main one's lattice constant, so part of their spread is strain. In graphene and h-BN, RPBE gains about 0.8 eV for each Å by which the sheet's bonds lengthen in all, which can be most of a low barrier, and rev-vdW-DF2 a third of that. ", "definitions": "A minimum counts if the guest has pulled none of the sheet's atoms from its place and lies within 3.1 Å of the defect's axis, or else only where no other was found. A landing is the lowest such one that an atom dropped from that side relaxed into, which can lie within the sheet, or any lower one on the paths at over 0.5 Å from the middle on that side, if the way from there has the same top. A barrier is the path's top over that landing, so it leaves out the energy to get away again afterwards. The binding energy is the free atom's and the empty sheet's, less that of the deepest minimum that counts, which needn't lie on the path. A height is over the sheet's middle plane, as that lies about the atom. ", "empty_sheet": {"cell": "C70", "lattice_constant_A": 2.456, "faces_are_alike": true, "widest_straight_channel_radius_to_the_nuclei_A": 1.59, "buckling_A": 0.0, "cell_moment_muB": 0, "about": "It was relaxed from the lowest form that an earlier search, in our DFT code, had found from starts near the plain cut. One whose atoms have hopped to other sites could be lower."}, "free_atom_moment_muB": {"r²SCAN+rVV10": 1.0, "HSE06+D3(BJ)": 1.0, "rev-vdW-DF2": 1.0, "RPBE+D3(0)": 1.0}, "outcome": "In r²SCAN+rVV10 the top lies 1.3 eV over the free atom, so a landed atom leaves the sheet more easily than it passes, unless leaving has as high a barrier, which wasn't calculated.", "energies": {"barrier_from_above_eV": {"r²SCAN+rVV10": 4.29, "HSE06+D3(BJ)": 4.29, "rev-vdW-DF2": 4.48, "RPBE+D3(0)": 4.9}, "binding_energy_eV": {"r²SCAN+rVV10": 2.94, "HSE06+D3(BJ)": 2.91, "rev-vdW-DF2": 3.15, "RPBE+D3(0)": 2.78}, "top_over_the_free_atom_eV": {"r²SCAN+rVV10": 1.34, "HSE06+D3(BJ)": 1.38, "rev-vdW-DF2": 1.33, "RPBE+D3(0)": 2.11}, "deepest_minimum_over_half_a_molecule_of_F₂_eV": {"r²SCAN+rVV10": -2.1, "HSE06+D3(BJ)": -2.15, "rev-vdW-DF2": -1.98, "RPBE+D3(0)": -1.81}, "top_over_half_a_molecule_of_F₂_eV": {"r²SCAN+rVV10": 2.18, "HSE06+D3(BJ)": 2.14, "rev-vdW-DF2": 2.5, "RPBE+D3(0)": 3.09}, "deepest_minimum_over_an_adatom_on_the_perfect_sheet_eV": {"r²SCAN+rVV10": -1.43, "HSE06+D3(BJ)": -1.67, "rev-vdW-DF2": -1.26, "RPBE+D3(0)": -1.25}, "top_over_an_adatom_on_the_perfect_sheet_eV": {"r²SCAN+rVV10": 2.85, "HSE06+D3(BJ)": 2.62, "rev-vdW-DF2": 3.22, "RPBE+D3(0)": 3.65}}, "agreement": {"barrier_from_above": "The 4 functionals span 0.61 eV (14% of r²SCAN+rVV10's value), and agree on the sign.", "binding_energy": "The 4 functionals span 0.37 eV (13% of r²SCAN+rVV10's value), and agree on the sign.", "top_over_the_free_atom": "The 4 functionals span 0.78 eV (58% of r²SCAN+rVV10's value), and agree on the sign."}, "the_guest's_vibrations_per_cm": {"about": "Harmonic, and negative where imaginary. The sheet is held still, so the top's lowest, which is taken as the one along the path, can be real. Those under about 100, or 200 for H, are within the noise.", "at_the_landing_from_above": [234, 266, 578], "at_the_top": [-246, 592, 870]}, "what_zero_point_energy_would_add_to_the_barrier_eV": 0.02, "rates": {"about": "Passages a second of an atom at the upper landing, by harmonic transition-state theory with no tunnelling: the prefactor times exp(−barrier/kT). The prefactor has only the guest's own vibrations and zero-point energy, with the sheet held still and soft or imaginary modes taken as at least 50 cm⁻¹, so it's rough, by a factor of ten or more. It leaves out getting away on the far side, and the atom's leaving, pairing or etching the sheet by easier ways.", "at_25_C": {"log10_of_the_prefactor_per_s": 12.1, "log10_of_the_rate_per_s": {"r²SCAN+rVV10": -60.4, "HSE06+D3(BJ)": -60.4, "rev-vdW-DF2": -63.6, "RPBE+D3(0)": -70.7}, "spread_in_decades": 10.3}, "at_400_C": {"log10_of_the_prefactor_per_s": 12.3, "log10_of_the_rate_per_s": {"r²SCAN+rVV10": -19.8, "HSE06+D3(BJ)": -19.8, "rev-vdW-DF2": -21.3, "RPBE+D3(0)": -24.4}, "spread_in_decades": 4.6}}, "landing_from_above": {"height_A": 1.65, "nearest_neighbours_A": {"C": [1.45]}, "moment_in_the_guest's_paw_sphere_muB": 0.0, "guest_bader_charge_e": -0.61, "largest_move_of_a_sheet_atom_A": 0.34, "cell_moment_muB": 0}, "top_of_the_path": {"height_A": 0.0, "nearest_neighbours_A": {"C": [1.37, 1.48]}, "moment_in_the_guest's_paw_sphere_muB": 0.0, "guest_bader_charge_e": -0.64, "largest_move_of_a_sheet_atom_A": 0.57, "sheet_bonds_opened": ["C–C from 1.52 to 2.59 Å"], "cell_moment_muB": {"r²SCAN+rVV10": 0.0, "HSE06+D3(BJ)": 1.0, "rev-vdW-DF2": 0.0, "RPBE+D3(0)": 0.0}, "about_the_moments": "On so coarse a k-mesh a hybrid can give a sheet with little or no gap a false moment.", "energy_of_deforming_the_sheet_alone_eV": 4.15}, "held_in_the_widest_channel": {"about": "In r²SCAN+rVV10 on the quicker settings, with the atom held at the height at which that is narrowest, and all else roughly relaxed on a spring. It needn't be a minimum or a saddle.", "over_the_free_atom_eV": 3.7}, "path": {"about": "From above to below, in r²SCAN+rVV10 on the quicker settings and the coarser mesh. Energies count from the landing from above, and the images' include the smearing's entropy. Images are only roughly relaxed, on springs, and can lie a few per cent over a saddle. Of two humps in a hop that mirror each other only one was climbed.", "steps": [{"minimum_eV": 0.0, "height_A": 1.65, "nearest_neighbours_A": {"C": [1.45]}}, {"hop": "climbed", "top_eV": 4.27, "images_height_A": [1.65, 1.64, 1.5, 0.91, 0.59, -0.0, -0.61, -0.93, -1.49, -1.64, -1.65], "images_eV": [0.0, 0.26, 1.26, 3.38, 3.76, 4.26, 3.73, 3.38, 1.23, 0.26, 0.0], "images_cell_moment_muB": [0.0, 0.0, 0.0, 0.0, 0.0, 0.0, 0.0, 0.0, 0.0, 0.0, 0.0]}, {"minimum_eV": 0.0, "height_A": -1.65, "nearest_neighbours_A": {"C": [1.45]}}], "crosses_this_far_from_the_axis_A": 1.8}, "structures": {"about": "Cartesian positions in Å, from r²SCAN+rVV10, of the guest and then of 24 of the sheet's atoms about its way.", "cell": [[14.737, 0.0, 0.0], [-7.368, 12.762, 0.0], [0.0, 0.0, 14.0]], "empty": ["C -1.27 3.60 0.00", "C -0.17 2.70 0.00", "C 2.36 -2.65 0.00", "C 2.42 -1.20 0.00", "C 2.42 1.20 0.00", "C 3.75 0.70 0.00", "C 1.12 3.37 0.00", "C 2.36 2.65 0.00", "C -4.78 -1.42 0.00", "C -4.78 1.42 0.00", "C -3.48 0.72 0.00", "C -2.48 -2.90 0.00", "C -1.27 -3.60 0.00", "C -3.48 -0.72 0.00", "C -2.25 -1.50 0.00", "C -2.25 1.50 0.00", "C -3.70 3.60 0.00", "C -2.48 2.90 0.00", "C -0.17 -2.70 0.00", "C 1.12 -3.37 0.00", "C 0.00 0.00 0.00", "C 1.49 0.00 0.00", "C -0.74 1.29 0.00", "C -0.74 -1.29 0.00"], "landing_from_above": ["F -0.72 1.24 1.79", "C -1.27 3.60 -0.02", "C -0.15 2.75 0.05", "C 2.37 -2.66 -0.04", "C 2.44 -1.22 -0.03", "C 2.42 1.20 0.02", "C 3.75 0.69 0.01", "C 1.12 3.39 0.04", "C 2.36 2.65 0.04", "C -4.77 -1.41 0.03", "C -4.79 1.42 0.01", "C -3.49 0.72 0.04", "C -2.48 -2.90 0.01", "C -1.27 -3.60 -0.01", "C -3.48 -0.72 0.04", "C -2.25 -1.49 0.02", "C -2.31 1.51 0.05", "C -3.70 3.60 -0.05", "C -2.49 2.90 -0.02", "C -0.17 -2.72 -0.03", "C 1.11 -3.38 -0.04", "C 0.04 -0.06 0.02", "C 1.49 -0.01 -0.01", "C -0.74 1.28 0.34", "C -0.74 -1.30 -0.01"], "top_of_the_path": ["F -1.60 0.86 0.00", "C -1.28 3.52 0.00", "C -0.08 2.69 0.00", "C 2.41 -2.68 0.00", "C 2.54 -1.25 0.00", "C 2.49 1.17 0.00", "C 3.80 0.68 0.00", "C 1.18 3.40 0.00", "C 2.40 2.64 0.00", "C -4.81 -1.42 0.00", "C -4.97 1.45 0.00", "C -3.76 0.73 0.00", "C -2.47 -2.86 0.00", "C -1.27 -3.57 0.00", "C -3.54 -0.71 0.00", "C -2.25 -1.45 0.00", "C -2.75 1.61 0.00", "C -3.78 3.64 0.00", "C -2.57 2.94 0.00", "C -0.15 -2.69 0.00", "C 1.14 -3.37 0.00", "C 0.26 -0.09 0.00", "C 1.67 -0.09 0.00", "C -0.18 1.26 0.00", "C -0.67 -1.29 0.00"]}, "run_times": ["r²SCAN+rVV10 relaxations of the perfect sheet's unit in VASP, at eight lattice constants (2 atoms): 292 s on 8 vCPUs (AMD EPYC).", "r²SCAN+rVV10 relaxation in VASP, with any trials of other spin states, 7 runs (70 to 71 atoms): 1,728 to 7,714 s each on 16 vCPUs (AMD EPYC, Intel Xeon).", "a search for resting places and paths, by the learned potential PET-MAD-S 1.6 (71 atoms): 196 s on 8 vCPUs (AMD EPYC).", "r²SCAN+rVV10 relaxation of one image across its path, in VASP, 10 runs (71 atoms): 771 to 11,913 s each on 16 vCPUs (AMD EPYC, Intel Xeon).", "r²SCAN+rVV10 search for a saddle in VASP, with the guest's vibrations and any trials of other spin states there (71 atoms): 2,517 s on 16 vCPUs (AMD EPYC).", "single points in VASP, with any trials of other spin states, by r²SCAN+rVV10, rev-vdW-DF2, RPBE+D3(0), 3 runs (70 to 71 atoms): 5,057 to 5,606 s each on 16 vCPUs (AMD EPYC, Intel Xeon).", "single points in VASP, with any trials of other spin states, by r²SCAN+rVV10, HSE06+D3(BJ), 3 runs (70 to 71 atoms): 5,102 to 5,901 s each on 32 vCPUs (AMD EPYC).", "single points in VASP, with any trials of other spin states, by r²SCAN+rVV10 (70 atoms): 3,519 s on 16 vCPUs (AMD EPYC).", "the guest's vibrations by finite differences, in r²SCAN+rVV10, in VASP (71 atoms): 751 s on 16 vCPUs (Intel Xeon).", "single points in VASP, with any trials of other spin states, by r²SCAN+rVV10, rev-vdW-DF2, RPBE+D3(0), 2 runs (1 to 2 atoms): 195 to 366 s each on 8 vCPUs (AMD EPYC).", "single points in VASP, with any trials of other spin states, by r²SCAN+rVV10, HSE06+D3(BJ), 2 runs (1 to 2 atoms): 161 to 342 s each on 8 vCPUs (AMD EPYC).", "single points in VASP, with any trials of other spin states, by r²SCAN+rVV10 (1 atoms): 207 s on 8 vCPUs (AMD EPYC).", "r²SCAN+rVV10 relaxation in VASP, with any trials of other spin states (2 atoms): 161 s on 8 vCPUs (Intel Xeon)."]}